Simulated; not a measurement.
{"series": "OH on the dangling bonds in a stack of Si₄O₅N₂ on Si(001)", "what_changes": "the site", "about": "These values are gathered from the members' own records, and the series may have further members that aren't given here. A pair of members is compared in the methods that have both. The methods disagree on it if two put it in opposite orders, each by more than any stated margin, and it's otherwise too close to tell if one is within that margin. Signs are counted likewise. A percentage is null where the mean size is within the margin. Agreement between methods doesn't show that they're right.", "quantities": [{"quantity": "the binding energy against the free atoms or radicals, in eV, with the Fermi level at mid-gap in Si", "methods_and_checks": ["Plane-wave PAW DFT, with waves that fade out about a cutoff of 510 eV and end at 561, the one k-point (¼, ¼, ¼) and 0.01 eV of Gaussian smearing. The meta-GGA r²SCAN and the screened hybrid HSE06 each relaxed all the atoms, at a fixed lattice. The learned potential PET-MAD proposed the forms. Each defect is in its lowest held charge, and a group such as OH is whole unless a note says otherwise. A layer's band edges are calculated apart, in the same functional on a k-mesh, and lined up by the potential at its inner atoms. They are the bulk material's, and lack a thin layer's confinement, though a monolayer's are those of the lone sheet. A crystal's have r²SCAN's shift from spin–orbit coupling, which nothing else has, and a glass's lie in the tails of its bands. Against 10 measured activation energies of H₂'s reaction with dangling bonds and of the H's loss, with zero-point terms, HSE06 was 0.35 eV off on average (16% of their size). That missed our marks, but beat predicting no change between like cases. The others' mean misses were: HISS 0.36 eV (17%), r²SCAN 0.39 eV (18%). At the Si and Ge of a channel, its barriers counted from H₂ in the gas were on average 0.33 eV too low (21%), and its energies to free an H atom 0.48 eV too high (18%). Some of the measured barriers count from H₂ dissolved in the oxide, which could move that first error by 0.1 eV (6%) either way. Those are all in Si, SiGe, SiC or SiO₂, and no other material's, passivant's or step's energy was checked. r²SCAN's anharmonic X–H stretches were on average 2.6% from 12 measured ones, some of them on free surfaces. That failed our check, as it did no better between like cases than predicting no change. Against 10 measured levels of dangling bonds at Si and SiC under SiO₂, HSE06 was 0.58 eV off on average (28% of the gap). That failed our check, as it did no better between like cases than predicting no change. On Si its +1/0 levels were on average 0.31 eV too low (28%), and its 0/−1 levels 0.13 eV too high (12%). On SiC those of a C adatom over a second-layer C, which may not be the measured centre, were 2.01 eV too high (62%). Against 46 measured levels of main-group defects in bulk crystals, placed in the middle of such stacks' channels, HSE06 gave a value for 43, and was 0.13 eV off on average (7% of the gap). That missed our marks, but beat predicting no change between like cases. Against 24 measured levels of transition metals placed likewise, HSE06 was 0.18 eV off on average (13% of the gap). That passed our check. Against 9 measured levels in insulators, which are less surely assigned, HSE06 gave a value for 7, and was 0.54 eV off on average (8% of the insulator's calculated gap), mostly too low. That missed our marks, but beat predicting no change between like cases. Against 36 measured valence offsets at insulators, HSE06 was 0.73 eV off on average (36% of their size), mostly too low. That missed our marks, but beat predicting no change between like cases. HSE06's isotropic hyperfine couplings were a median of 22% from 9 measured ones. That missed our marks, but beat predicting no change between like cases."], "members": [{"member": "a dangling bond on N, backed by two Si, at H144, 4.5 Å into the amorphous Si₄O₅N₂ from interface 2, Si(001) under Si₄O₅N₂", "note": "At mid-gap HSE06 has the charge −1 when bare, and 0 with the passivant. The stack was built round an H atom at this site, so a larger passivant may have less room than one that was there as the insulator grew.", "HSE06": 1.92, "HISS": 2.0, "r²SCAN": 1.79}, {"member": "a dangling bond on Si, backed by three Si (a centre of the Pb family), at H119, 0.9 Å into the Si from interface 1, Si(001) under Si₄O₅N₂", "note": "The stack was built round an H atom at this site, so a larger passivant may have less room than one that was there as the insulator grew.", "HSE06": 3.79, "HISS": 3.84, "r²SCAN": 3.88}, {"member": "a dangling bond on Si, backed by three Si (a model of the Pb1 centre), at H122, 1.1 Å into the Si from interface 2, Si(001) under Si₄O₅N₂", "note": "The stack was built round an H atom at this site, so a larger passivant may have less room than one that was there as the insulator grew.", "HSE06": 4.11, "HISS": 4.2, "r²SCAN": 4.22}, {"member": "a dangling bond on Si, backed by two N and one O, at H148, 4.1 Å into the amorphous Si₄O₅N₂ from interface 1, Si(001) under Si₄O₅N₂", "note": "The stack was built round an H atom at this site, so a larger passivant may have less room than one that was there as the insulator grew.", "HSE06": 4.1, "HISS": 4.24, "r²SCAN": 4.19}, {"member": "a dangling bond on Si, backed by two N and one O, at H150, 1.9 Å into the amorphous Si₄O₅N₂ from interface 1, Si(001) under Si₄O₅N₂", "note": "At mid-gap HSE06 has the charge +1 when bare, and 0 with the passivant. The stack was built round an H atom at this site, so a larger passivant may have less room than one that was there as the insulator grew.", "HSE06": 5.01, "HISS": 5.15, "r²SCAN": 5.35}], "agreement": {"margin": 0.05, "all methods": {"on_each_member's_sign": {"agree": 5, "disagree": 0}, "on_each_pair's_order": {"agree": 9, "disagree": 0, "too_close_to_tell": 1}}, "HISS against HSE06": {"on_each_member's_sign": {"agree": 5, "disagree": 0}, "on_each_pair's_order": {"agree": 9, "disagree": 0, "too_close_to_tell": 1}, "mean_difference": 0.1, "mean_absolute_difference_as_percent_of_the_mean_size": 2.6, "mean_absolute_difference_in_changes_between_members_as_percent_of_their_mean_size": 3.7}, "r²SCAN against HSE06": {"on_each_member's_sign": {"agree": 5, "disagree": 0}, "on_each_pair's_order": {"agree": 9, "disagree": 0, "too_close_to_tell": 1}, "mean_difference": 0.1, "mean_absolute_difference_as_percent_of_the_mean_size": 4.0, "mean_absolute_difference_in_changes_between_members_as_percent_of_their_mean_size": 14.8}}}, {"quantity": "the energy that passivation takes up, in eV, with atoms exchanged with their elements and the Fermi level at mid-gap in Si", "methods_and_checks": ["Plane-wave PAW DFT, with waves that fade out about a cutoff of 510 eV and end at 561, the one k-point (¼, ¼, ¼) and 0.01 eV of Gaussian smearing. The meta-GGA r²SCAN and the screened hybrid HSE06 each relaxed all the atoms, at a fixed lattice. The learned potential PET-MAD proposed the forms. Each defect is in its lowest held charge, and a group such as OH is whole unless a note says otherwise. A layer's band edges are calculated apart, in the same functional on a k-mesh, and lined up by the potential at its inner atoms. They are the bulk material's, and lack a thin layer's confinement, though a monolayer's are those of the lone sheet. A crystal's have r²SCAN's shift from spin–orbit coupling, which nothing else has, and a glass's lie in the tails of its bands. Against 10 measured activation energies of H₂'s reaction with dangling bonds and of the H's loss, with zero-point terms, HSE06 was 0.35 eV off on average (16% of their size). That missed our marks, but beat predicting no change between like cases. The others' mean misses were: HISS 0.36 eV (17%), r²SCAN 0.39 eV (18%). At the Si and Ge of a channel, its barriers counted from H₂ in the gas were on average 0.33 eV too low (21%), and its energies to free an H atom 0.48 eV too high (18%). Some of the measured barriers count from H₂ dissolved in the oxide, which could move that first error by 0.1 eV (6%) either way. Those are all in Si, SiGe, SiC or SiO₂, and no other material's, passivant's or step's energy was checked. r²SCAN's anharmonic X–H stretches were on average 2.6% from 12 measured ones, some of them on free surfaces. That failed our check, as it did no better between like cases than predicting no change. Against 10 measured levels of dangling bonds at Si and SiC under SiO₂, HSE06 was 0.58 eV off on average (28% of the gap). That failed our check, as it did no better between like cases than predicting no change. On Si its +1/0 levels were on average 0.31 eV too low (28%), and its 0/−1 levels 0.13 eV too high (12%). On SiC those of a C adatom over a second-layer C, which may not be the measured centre, were 2.01 eV too high (62%). Against 46 measured levels of main-group defects in bulk crystals, placed in the middle of such stacks' channels, HSE06 gave a value for 43, and was 0.13 eV off on average (7% of the gap). That missed our marks, but beat predicting no change between like cases. Against 24 measured levels of transition metals placed likewise, HSE06 was 0.18 eV off on average (13% of the gap). That passed our check. Against 9 measured levels in insulators, which are less surely assigned, HSE06 gave a value for 7, and was 0.54 eV off on average (8% of the insulator's calculated gap), mostly too low. That missed our marks, but beat predicting no change between like cases. Against 36 measured valence offsets at insulators, HSE06 was 0.73 eV off on average (36% of their size), mostly too low. That missed our marks, but beat predicting no change between like cases. HSE06's isotropic hyperfine couplings were a median of 22% from 9 measured ones. That missed our marks, but beat predicting no change between like cases."], "members": [{"member": "a dangling bond on N, backed by two Si, at H144, 4.5 Å into the amorphous Si₄O₅N₂ from interface 2, Si(001) under Si₄O₅N₂", "note": "At mid-gap HSE06 has the charge −1 when bare, and 0 with the passivant. The stack was built round an H atom at this site, so a larger passivant may have less room than one that was there as the insulator grew.", "HSE06": -1.53, "HISS": -1.77, "r²SCAN": -1.34}, {"member": "a dangling bond on Si, backed by three Si (a centre of the Pb family), at H119, 0.9 Å into the Si from interface 1, Si(001) under Si₄O₅N₂", "note": "The stack was built round an H atom at this site, so a larger passivant may have less room than one that was there as the insulator grew.", "HSE06": -3.4, "HISS": -3.61, "r²SCAN": -3.43}, {"member": "a dangling bond on Si, backed by three Si (a model of the Pb1 centre), at H122, 1.1 Å into the Si from interface 2, Si(001) under Si₄O₅N₂", "note": "The stack was built round an H atom at this site, so a larger passivant may have less room than one that was there as the insulator grew.", "HSE06": -3.72, "HISS": -3.97, "r²SCAN": -3.77}, {"member": "a dangling bond on Si, backed by two N and one O, at H148, 4.1 Å into the amorphous Si₄O₅N₂ from interface 1, Si(001) under Si₄O₅N₂", "note": "The stack was built round an H atom at this site, so a larger passivant may have less room than one that was there as the insulator grew.", "HSE06": -3.71, "HISS": -4.01, "r²SCAN": -3.74}, {"member": "a dangling bond on Si, backed by two N and one O, at H150, 1.9 Å into the amorphous Si₄O₅N₂ from interface 1, Si(001) under Si₄O₅N₂", "note": "At mid-gap HSE06 has the charge +1 when bare, and 0 with the passivant. The stack was built round an H atom at this site, so a larger passivant may have less room than one that was there as the insulator grew.", "HSE06": -4.62, "HISS": -4.92, "r²SCAN": -4.9}], "agreement": {"margin": 0.05, "all methods": {"on_each_member's_sign": {"agree": 5, "disagree": 0}, "on_each_pair's_order": {"agree": 9, "disagree": 0, "too_close_to_tell": 1}}, "HISS against HSE06": {"on_each_member's_sign": {"agree": 5, "disagree": 0}, "on_each_pair's_order": {"agree": 9, "disagree": 0, "too_close_to_tell": 1}, "mean_difference": -0.26, "mean_absolute_difference_as_percent_of_the_mean_size": 7.7, "mean_absolute_difference_in_changes_between_members_as_percent_of_their_mean_size": 3.7}, "r²SCAN against HSE06": {"on_each_member's_sign": {"agree": 5, "disagree": 0}, "on_each_pair's_order": {"agree": 9, "disagree": 0, "too_close_to_tell": 1}, "mean_difference": -0.04, "mean_absolute_difference_as_percent_of_the_mean_size": 3.4, "mean_absolute_difference_in_changes_between_members_as_percent_of_their_mean_size": 14.8}}}]}